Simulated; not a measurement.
{"formula": "BaY2F8", "space_group": "P4/mmm", "property": "relaxed structure and formation energy", "method": {"name": "r²SCAN", "program": "dft", "known_error": "On oxides and halides in our tests, it missed measured formation enthalpies by 0.07 eV per atom and volumes by 1% on average. Its competing phases and elements may have used any of our builds. Put on one zero, their energies agreed within 0.13 meV per atom in nine of ten, but about one magnetic run in fifty ended in another state."}, "notes": ["A learned potential took the relaxation's first steps, and DFT finished it. No distortion of lower symmetry was looked for, except any that an order of spins or orbitals brings, so the crystal may be unstable against one.", "The hull is built from a list of measured and predicted phases of these elements, in the same method. Most of those were relaxed by a learned potential and then loosely by DFT, which in a few left the potential's cell as it was.", "In our tests the cohesive energies of 22 transition metals missed by 0.4 eV per atom on average, and a compound carries its elements' errors in proportion.", "The formation energy is relative to bcc Ba, hcp Y (ferromagnetic in r²SCAN, unlike the real metal; the moments lower that metal by about 40 meV per Y atom) and F₂ molecules.", "The relaxed crystal is itself among the listed phases, one from the Materials Project.", "The gap of a halide in r²SCAN is typically 25 to 35% too narrow, by our tests."], "values": {"formation_energy_eV_per_atom": -4.328, "energy_above_hull_meV_per_atom": 104, "cohesive_energy_eV_per_atom": 5.9, "band_gap_eV": 7.05, "gap_is_direct": true, "least_direct_gap_eV": 7.05, "density_g_per_cm3": 4.23, "volume_Å3_per_atom": 16.66, "magnetic_order": "none", "dimensions_of_bonding": 3, "is_polar": false, "nearest_neighbours_Å": {"Y–F": 2.29, "Ba–F": 2.66}, "neighbours": {"Ba": "8 F at 2.66 Å [distorted BaF₈ cube]", "Y": "8 F at 2.29 Å [YF₈ cube]", "F": "2 Y at 2.29 Å (113° apart) and 1 Ba at 2.66 Å"}, "shortest_distances_of_other_pairs_Å": {"Y–Y": 3.81}, "lowest_mixture_of_other_formulas": [{"formula": "Ba4Y3F17", "space_group": "P1", "share_of_atoms": 0.545, "formation_energy_eV_per_atom": -4.376, "structure_is_from": "the Materials Project"}, {"formula": "YF3", "space_group": "Pnma", "share_of_atoms": 0.455, "formation_energy_eV_per_atom": -4.486, "structure_is_from": "the Materials Project"}], "energy_above_that_mixture_meV_per_atom": 98}, "measured": ["Measured on BaY2F8 (C2/m): density 5.08 g/cm³.", "Measured on BaY2F8 (monoclinic, C2/m): density 4.97 g/cm³ (single crystal)."], "structure": {"cell": {"a": 5.391, "c": 6.305}, "sites": [["Ba", "1a", 0, 0, 0], ["Y", "2e", 0, 0.5, 0.5], ["F", "8r", 0.2465, 0.2465, 0.2996]], "relaxed_in": "r²SCAN", "before_relaxation": {"source": "a calculated one from the Alexandria database", "space_group": "P4/mmm", "cell": {"a": 5.46, "c": 6.364}, "sites": [["Ba", "1a", 0, 0, 0], ["Y", "2e", 0, 0.5, 0.5], ["F", "8r", 0.2465, 0.2465, 0.2994]]}}, "notes_on_the_results": {"notes": ["Through its 8 F, Ba shares edges with 8 Y. Through its 8 F, Y shares edges with 4 Ba and 4 Y.", "The crystal lies 104 meV per atom above another structure of this formula, one from the Materials Project in space group C2/m. That structure has a formation energy of −4.432 eV per atom and 14.0 Å³ per atom, and is listed with 11 atoms in its primitive cell. On its own mesh of k-points, that structure's gap is 8.0 eV in r²SCAN.", "No moments survive from a start with parallel spins.", "The band gap is direct, at Γ."]}, "run_times": {"relaxation_and_ground_state": ["The learned potential PET-MAD, first guess at the structure, which DFT may not use (11 atoms): 10 s on 4 vCPUs (AMD EPYC).", "r²SCAN single point, 2 runs (11 atoms): 7 s (200 k-points) and 8 s (54 k-points, spin-polarised) on 4 vCPUs (AMD EPYC).", "r²SCAN relaxation (11 atoms, 54 k-points, 4 steps): 8 s on 4 vCPUs (AMD EPYC).", "r²SCAN single point with band energies, 2 runs (11 atoms, 54 k-points): 5 s (bands at 3 k-points) and 11 s (bands at 42 k-points) on 4 vCPUs (AMD EPYC).", "Together these used 3.3 vCPU-minutes."]}}